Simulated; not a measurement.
{"formula": "BiRe3O12", "space_group": "R3c", "property": "electric field gradients and quadrupole couplings", "method": {"name": "r²SCAN", "program": "dft", "known_error": "In our tests on 74 crystals, 83 quadrupole couplings of various elements lay typically 10% from the measured ones, and within 25% four times in five, though small ones can be far off."}, "notes": ["The gradients are for atoms at rest. Vzz is the tensor's principal value of largest size. A coupling is the size of eQVzz/h, for the isotope's tabulated quadrupole moment Q (Stone, IAEA, INDC(NDS)-0833, 2021, and for Bi arXiv:2503.19488). A site's number counts its element's sites in the structure's order. The gradients are calculated with harder PAW data than usual, which can change the gradients at elements other than Bi by about a tenth.", "Spin–orbit coupling is left out, which can move the gradients at and beside Bi and Re. In our tests it moved some heavy elements' by next to nothing, and Bi's in Bi₂Se₃ by over half.", "The remaining notes are on the crystal's structure and ground state.", "With spin–orbit coupling a gap in r²SCAN is usually too narrow, so it needn't be nearer the real one than the gap without."], "caution": "The crystal's structure or ground state is in some doubt; see the notes after the results.", "structure": {"cell": {"a": 8.873, "c": 32.017}, "sites": [["Bi", "6a", 0, 0, 0], ["Re", "18b", 0.0469, 0.3704, 0.0766], ["O", "18b", 0.0896, 0.5331, 0.5513], ["O", "18b", 0.0849, 0.234, 0.0434], ["O", "18b", 0.0709, 0.238, 0.7568], ["O", "18b", 0.1725, 0.424, 0.1226]], "relaxed_in": "r²SCAN", "starting_structure": "a guess, made by putting other elements into another crystal's structure, and relaxing or resizing it with learned potentials"}, "values": {"sites": {"Bi": {"Vzz_1e21_V_per_m2": -9.17, "asymmetry": 0.0, "Vzz_axis": "along c", "isotope": "209Bi", "quadrupole_coupling_size_MHz": 93.6, "highest_NQR_line_MHz": 15.6}, "Re": {"Vzz_1e21_V_per_m2": -10.3, "asymmetry": 0.61, "isotope": "187Re", "quadrupole_coupling_size_MHz": 481, "highest_NQR_line_MHz": 136}, "O1": {"Vzz_1e21_V_per_m2": -2.79, "asymmetry": 0.41, "isotope": "17O", "quadrupole_coupling_size_MHz": 1.73, "highest_NQR_line_MHz": 0.502}, "O2": {"Vzz_1e21_V_per_m2": 6.14, "asymmetry": 0.43, "isotope": "17O", "quadrupole_coupling_size_MHz": 3.8, "highest_NQR_line_MHz": 1.1}, "O3": {"Vzz_1e21_V_per_m2": -2.3, "asymmetry": 0.29, "isotope": "17O", "quadrupole_coupling_size_MHz": 1.42, "highest_NQR_line_MHz": 0.419}, "O4": {"Vzz_1e21_V_per_m2": 5.09, "asymmetry": 0.63, "isotope": "17O", "quadrupole_coupling_size_MHz": 3.15, "highest_NQR_line_MHz": 0.887}}}, "ground_state": {"method": "r²SCAN", "program": "dft", "energy_above_hull_meV_per_atom": 0, "magnetic_order": "none"}, "notes_on_the_results": {"notes": ["By Löwdin's projections, Bi's p orbital along the axis of Vzz holds 0.47 electrons, and the two across it 0.44 each on average. These counts move charge from anions to cations, so they compare only between sites with like neighbours, and to about 0.03 electron. In our tests an imbalance of under 0.2 electron followed the gradient poorly.", "The remaining notes are on the crystal's structure and ground state.", "The crystal's relaxation moved far from the starting structure.", "The ground state's band edges weren't searched for again with spin–orbit coupling, so its gap with that may be too wide.", "Without spin–orbit coupling, a wide gap in r²SCAN of an oxide of Bi is typically within about 10% of the measured edge of absorption."]}, "run_times": {"this_property": ["r²SCAN single point with electric field gradients (32 atoms, 108 k-points, 800 eV cutoff): 93 s on 16 vCPUs (Intel Xeon).", "r²SCAN single point (32 atoms, 108 k-points): 48 s on 16 vCPUs (Intel Xeon).", "Together these used 38 vCPU-minutes."]}}